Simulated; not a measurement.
{"formula": "CaAl4O7", "space_group": "Pmn2_1", "property": "Raman spectrum", "method": {"name": "harmonic modes at Γ, from force constants, Born charges and Raman tensors by perturbation theory in r²SCAN, with Placzek's formula for a powder's areas at 532 nm and 300 K, off resonance", "program": "The DFT code, with our own scripts for the modes, their symmetries and their areas", "known_error": "In our tests on 40 insulators, half of 110 measured Raman lines were met within 1.4%, and nine in ten within 7%; the line of largest area was the one that is measured strongest in 8 of 10 crystals (whose spectra we took from memory), and no efficiency was set against a measured one."}, "notes": ["Strongest means of largest area. Widths aren't calculated, and a narrow line may stand taller.", "Only a few kinds of bond are examined in naming a mode's motion, so it may also stretch others.", "Stability away from Γ wasn't calculated.", "The remaining notes are on the crystal's structure and ground state.", "The gap in r²SCAN is typically 20 to 30% too narrow, by our tests."], "caution": "Some of these results are doubtful; see the notes after them.", "structure": {"cell": {"a": 12.684, "b": 5.12, "c": 4.906}, "sites": [["Ca", "2a", 0, 0.1583, 0], ["Al", "4b", 0.1191, 0.6723, 0.3609], ["Al", "4b", 0.2487, 0.1747, 0.3476], ["O", "2a", 0, 0.7952, 0.2428], ["O", "4b", 0.1323, 0.3427, 0.2716], ["O", "4b", 0.1339, 0.7286, 0.706], ["O", "4b", 0.2233, 0.8588, 0.2026]], "relaxed_in": "r²SCAN", "starting_structure": "a calculated one from the Alexandria database"}, "values": {"lines_allowed_by_symmetry": 69, "strongest_line_cm-1": 230, "strongest_line_percent_of_area": 20, "strongest_line_efficiency_1e-9_per_cm_per_sr": 20, "total_efficiency_1e-9_per_cm_per_sr": 100, "lines": [{"frequency_cm-1": 56, "symmetry": "A2", "area_percent_of_strongest": 10, "kinetic_energy_and_motion": "O 46%, Al 42%"}, {"frequency_cm-1": 61, "symmetry": "B1", "area_percent_of_strongest": 20, "kinetic_energy_and_motion": "O 56%, Al 38%"}, {"frequency_cm-1": 92, "symmetry": "A1", "area_percent_of_strongest": 24, "kinetic_energy_and_motion": "Ca 74%, O 17%"}, {"frequency_cm-1": 104, "symmetry": "B2", "area_percent_of_strongest": 3, "kinetic_energy_and_motion": "Ca 72%, O 21%"}, {"frequency_cm-1": 131, "symmetry": "A2", "area_percent_of_strongest": 2, "kinetic_energy_and_motion": "O 71%, Al 23%"}, {"frequency_cm-1": 140, "symmetry": "B2", "area_percent_of_strongest": 8, "kinetic_energy_and_motion": "Ca 52%, O 29%, Al 19%"}, {"frequency_cm-1": 145, "symmetry": "B1", "area_percent_of_strongest": 17, "kinetic_energy_and_motion": "Ca 60%, O 24%, Al 15%"}, {"frequency_cm-1": 153, "symmetry": "A1", "area_percent_of_strongest": 94, "kinetic_energy_and_motion": "Ca 53%, O 30%, Al 17%"}, {"frequency_cm-1": 163, "symmetry": "A1", "area_percent_of_strongest": 2, "kinetic_energy_and_motion": "O 85%"}, {"frequency_cm-1": 164, "symmetry": "B2", "area_percent_of_strongest": 1, "kinetic_energy_and_motion": "O 70%, Al 27%"}, {"frequency_cm-1": 175, "symmetry": "A2", "area_percent_of_strongest": 7, "kinetic_energy_and_motion": "O 63%, Al 22%, Ca 15%"}, {"frequency_cm-1": 179, "symmetry": "B2", "area_percent_of_strongest": "<1", "kinetic_energy_and_motion": "O 73%, Al 16%"}, {"frequency_cm-1": 181, "symmetry": "B1", "area_percent_of_strongest": 3, "kinetic_energy_and_motion": "O 81%"}, {"frequency_cm-1": 204, "symmetry": "A1", "area_percent_of_strongest": 18, "kinetic_energy_and_motion": "O 59%, Ca 25%, Al 16%"}, {"frequency_cm-1": 204, "symmetry": "A2", "area_percent_of_strongest": 2, "kinetic_energy_and_motion": "O 64%, Al 22%"}, {"frequency_cm-1": 229, "symmetry": "A2", "area_percent_of_strongest": "<1", "kinetic_energy_and_motion": "Ca 49%, O 28%, Al 23%"}, {"frequency_cm-1": 230, "symmetry": "A1", "area_percent_of_strongest": 100, "kinetic_energy_and_motion": "O 63%, Al 27%"}, {"frequency_cm-1": 234, "symmetry": "B2", "area_percent_of_strongest": "<1", "kinetic_energy_and_motion": "O 49%, Ca 30%, Al 22%"}, {"frequency_cm-1": 237, "symmetry": "B1", "area_percent_of_strongest": "<1", "kinetic_energy_and_motion": "O 49%, Al 49%"}, {"frequency_cm-1": 275, "symmetry": "A1", "area_percent_of_strongest": "<1", "kinetic_energy_and_motion": "O 82%"}, {"frequency_cm-1": 282, "symmetry": "A2", "area_percent_of_strongest": 1, "kinetic_energy_and_motion": "Al 58%, O 42%"}, {"frequency_cm-1": 291, "symmetry": "B1", "area_percent_of_strongest": "<1", "kinetic_energy_and_motion": "O 83%, Al 16%"}, {"frequency_cm-1": 303, "symmetry": "B2", "area_percent_of_strongest": 2, "kinetic_energy_and_motion": "O 85%"}, {"frequency_cm-1": 317, "symmetry": "A1", "area_percent_of_strongest": 3, "kinetic_energy_and_motion": "O 55%, Al 42%"}, {"frequency_cm-1": 318, "symmetry": "B2", "area_percent_of_strongest": 3, "kinetic_energy_and_motion": "O 70%, Al 28%"}, {"frequency_cm-1": 324, "symmetry": "A2", "area_percent_of_strongest": 1, "kinetic_energy_and_motion": "O 63%, Al 37%"}, {"frequency_cm-1": 350, "symmetry": "A1", "area_percent_of_strongest": 7, "kinetic_energy_and_motion": "O 69%, Al 27%"}, {"frequency_cm-1": 362, "symmetry": "B1", "area_percent_of_strongest": 2, "kinetic_energy_and_motion": "Al 55%, O 42%"}, {"frequency_cm-1": 366, "symmetry": "A2", "area_percent_of_strongest": 1, "kinetic_energy_and_motion": "O 67%, Al 32%"}, {"frequency_cm-1": 377, "symmetry": "A2", "area_percent_of_strongest": "<1", "kinetic_energy_and_motion": "Al 68%, O 32%"}, {"frequency_cm-1": 394, "symmetry": "B2", "area_percent_of_strongest": 1, "kinetic_energy_and_motion": "O 75%, Al 23%"}, {"frequency_cm-1": 395, "symmetry": "A1", "area_percent_of_strongest": 10, "kinetic_energy_and_motion": "Al 54%, O 46%"}, {"frequency_cm-1": 406, "symmetry": "B1", "area_percent_of_strongest": "<1", "kinetic_energy_and_motion": "O 56%, Al 44%"}, {"frequency_cm-1": 411, "symmetry": "B2", "area_percent_of_strongest": 4, "kinetic_energy_and_motion": "O 62%, Al 32%"}, {"frequency_cm-1": 413, "symmetry": "B1", "area_percent_of_strongest": "<1", "kinetic_energy_and_motion": "O 68%, Al 28%"}, {"frequency_cm-1": 433, "symmetry": "A1", "area_percent_of_strongest": 32, "kinetic_energy_and_motion": "O 48%, Al 47%"}, {"frequency_cm-1": 454, "symmetry": "B2", "area_percent_of_strongest": "<1", "kinetic_energy_and_motion": "O 49%, Al 47%"}, {"frequency_cm-1": 479, "symmetry": "A1", "area_percent_of_strongest": 7, "kinetic_energy_and_motion": "O 54%, Al 42%"}, {"frequency_cm-1": 481, "symmetry": "A2", "area_percent_of_strongest": 1, "kinetic_energy_and_motion": "O 52%, Al 47%"}, {"frequency_cm-1": 534, "symmetry": "B1", "area_percent_of_strongest": "<1", "kinetic_energy_and_motion": "Al 72%, O 28%"}, {"frequency_cm-1": 555, "symmetry": "B2", "area_percent_of_strongest": "<1", "kinetic_energy_and_motion": "Al 75%, O 25%"}, {"frequency_cm-1": 614, "symmetry": "B1", "area_percent_of_strongest": 4, "kinetic_energy_and_motion": "O 53%, Al 47%"}, {"frequency_cm-1": 622, "symmetry": "A1", "area_percent_of_strongest": 60, "kinetic_energy_and_motion": "O 65%, Al 35%"}, {"frequency_cm-1": 623, "symmetry": "A2", "area_percent_of_strongest": "<1", "kinetic_energy_and_motion": "O 53%, Al 47%; stretches Al–O"}, {"frequency_cm-1": 632, "symmetry": "B2", "area_percent_of_strongest": "<1", "kinetic_energy_and_motion": "Al 54%, O 46%; stretches Al–O"}, {"frequency_cm-1": 640, "symmetry": "B1", "area_percent_of_strongest": "<1", "kinetic_energy_and_motion": "Al 54%, O 46%; stretches Al–O"}, {"frequency_cm-1": 654, "symmetry": "B2", "area_percent_of_strongest": "<1", "kinetic_energy_and_motion": "O 77%, Al 23%"}, {"frequency_cm-1": 678, "symmetry": "A1", "area_percent_of_strongest": 2, "kinetic_energy_and_motion": "O 52%, Al 48%; stretches Al–O"}, {"frequency_cm-1": 684, "symmetry": "A2", "area_percent_of_strongest": "<1", "kinetic_energy_and_motion": "Al 65%, O 35%; stretches Al–O"}, {"frequency_cm-1": 698, "symmetry": "A1", "area_percent_of_strongest": 9, "kinetic_energy_and_motion": "Al 60%, O 40%; stretches Al–O"}, {"frequency_cm-1": 698, "symmetry": "B2", "area_percent_of_strongest": 5, "kinetic_energy_and_motion": "Al 60%, O 40%; stretches Al–O"}, {"frequency_cm-1": 708, "symmetry": "A2", "area_percent_of_strongest": "<1", "kinetic_energy_and_motion": "O 79%, Al 21%; stretches Al–O"}, {"frequency_cm-1": 715, "symmetry": "B1", "area_percent_of_strongest": 3, "kinetic_energy_and_motion": "O 72%, Al 28%; stretches Al–O"}, {"frequency_cm-1": 716, "symmetry": "A1", "area_percent_of_strongest": 7, "kinetic_energy_and_motion": "O 74%, Al 26%; stretches Al–O"}, {"frequency_cm-1": 725, "symmetry": "A2", "area_percent_of_strongest": "<1", "kinetic_energy_and_motion": "O 75%, Al 25%; stretches Al–O"}, {"frequency_cm-1": 726, "symmetry": "B2", "area_percent_of_strongest": 2, "kinetic_energy_and_motion": "O 72%, Al 28%; stretches Al–O"}, {"frequency_cm-1": 731, "symmetry": "A1", "area_percent_of_strongest": 4, "kinetic_energy_and_motion": "O 67%, Al 33%; stretches Al–O"}, {"frequency_cm-1": 747, "symmetry": "B1", "area_percent_of_strongest": "<1", "kinetic_energy_and_motion": "O 79%, Al 21%; stretches Al–O"}, {"frequency_cm-1": 764, "symmetry": "B2", "area_percent_of_strongest": "<1", "kinetic_energy_and_motion": "O 77%, Al 23%; stretches Al–O"}, {"frequency_cm-1": 818, "symmetry": "A2", "area_percent_of_strongest": "<1", "kinetic_energy_and_motion": "O 86%; stretches Al–O"}, {"frequency_cm-1": 831, "symmetry": "B1", "area_percent_of_strongest": "<1", "kinetic_energy_and_motion": "O 73%, Al 27%; stretches Al–O"}, {"frequency_cm-1": 838, "symmetry": "A1", "area_percent_of_strongest": 1, "kinetic_energy_and_motion": "O 77%, Al 23%; stretches Al–O"}, {"frequency_cm-1": 852, "symmetry": "B2", "area_percent_of_strongest": "<1", "kinetic_energy_and_motion": "O 76%, Al 24%; stretches Al–O"}, {"frequency_cm-1": 874, "symmetry": "B1", "area_percent_of_strongest": "<1", "kinetic_energy_and_motion": "O 74%, Al 26%; stretches Al–O"}, {"frequency_cm-1": 883, "symmetry": "A2", "area_percent_of_strongest": 4, "kinetic_energy_and_motion": "O 73%, Al 27%; stretches Al–O"}, {"frequency_cm-1": 903, "symmetry": "A1", "area_percent_of_strongest": 2, "kinetic_energy_and_motion": "O 75%, Al 25%; stretches Al–O"}, {"frequency_cm-1": 907, "symmetry": "B1", "area_percent_of_strongest": 1, "kinetic_energy_and_motion": "O 72%, Al 28%; stretches Al–O"}, {"frequency_cm-1": 930, "symmetry": "A2", "area_percent_of_strongest": 2, "kinetic_energy_and_motion": "O 70%, Al 30%; stretches Al–O"}, {"frequency_cm-1": 969, "symmetry": "B2", "area_percent_of_strongest": "<1", "kinetic_energy_and_motion": "O 63%, Al 37%; stretches Al–O"}], "optical_modes_by_where_symmetry_allows_them": {"Raman": "17A2", "Raman and infrared": "18A1 + 16B1 + 18B2"}, "mean_electronic_permittivity": 2.62}, "ground_state": {"method": "r²SCAN", "program": "dft", "energy_above_hull_meV_per_atom": 113, "magnetic_order": "none"}, "notes_on_the_results": {"notes": ["The line at 153 cm⁻¹ is 94% as strong as the strongest, so a small error could make them change places.", "In the vibration at 230 cm⁻¹, with the largest move of an atom taken as 0.1 Å, the first-order changes of length include +0.01 to +0.02 Å for Al–O (1.72 to 1.81 Å long, and changing most at 1.81) and +0.02 to +0.09 Å for Ca–O (2.21 to 2.34 Å long, and changing most at 2.21).", "For the three strongest lines, the sites with at least 15% of the kinetic energy are: O3 (20%), O4 (19%) and Al2 (19%) in the A1 line at 230 cm⁻¹; Ca (53%) and O1 (20%) in the A1 line at 153 cm⁻¹; O3 (26%), O2 (22%), Al2 (18%) and Al1 (17%) in the A1 line at 622 cm⁻¹. An element's sites are numbered in the structure's order.", "Polar modes are given at their transverse frequencies, with only the Raman area that is scattered within about 15 cm⁻¹ of those. Their longitudinal and oblique waves scatter at other frequencies, up to 979 cm⁻¹, and are left out of the lines, the total and the shares.", "The remaining notes are on the crystal's structure and ground state.", "In a separate calculation of its elastic constants at 0 K, a strain lowered the structure's energy, so it came out mechanically unstable. These values are for it undistorted.", "Another structure of this formula, a measured one (COD 3500014) in space group C2/c, lies 110 meV per atom below the crystal."]}, "run_times": {"this_property": ["r²SCAN DFPT Γ-point phonons, permittivity and Born charges with their ground state (24 atoms, 32 k-points, further k-points of its own for the field's response): 72 s on 16 vCPUs (Intel Xeon).", "r²SCAN DFPT Raman tensors and χ⁽²⁾ with their ground state (24 atoms, 24 k-points, 50-point k-mesh for the density and further k-points of its own for the field's response): 41 s on 16 vCPUs (AMD EPYC).", "Together these used 30 vCPU-minutes."]}}